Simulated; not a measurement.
{"formula": "WRhB", "space_group": "Cmcm", "property": "Bader charges", "method": {"name": "r²SCAN, with Bader's analysis of the density", "program": "our DFT code", "known_error": "In our tests on over 100 crystals, our DFT code's and VASP's mean charges of an element differed by 0.01 e in the median, and by about 0.3 e at most, in perchlorates, where our DFT code's match a calculation with all the electrons."}, "notes": ["A Bader charge is not an oxidation state: in a salt it's usually smaller, and in an alloy it also counts how the atoms share the space.", "Our own script averages the atoms' charges, and gives any maximum of the density on a bond between two like atoms of a non-metal or metalloid to those atoms.", "Electrons between the atoms, as in an electride, count as an atom's unless the density has a maximum there.", "The values leave out spin–orbit coupling."], "caution": "The crystal's structure or ground state is in some doubt; see the notes after the results.", "structure": {"cell": {"a": 3.476, "b": 13.568, "c": 2.944}, "sites": [["W", "4c", 0, 0.0893, 0.25], ["Rh", "4c", 0, 0.3043, 0.25], ["B", "4c", 0, 0.4657, 0.25]], "relaxed_in": "r²SCAN", "starting_structure": "a calculated one from the Alexandria database"}, "values": {"mean_charges_e": {"W": 1.08, "Rh": -0.48, "B": -0.6}, "mean_basin_volumes_Å3": {"W": 12.6, "Rh": 14.8, "B": 7.3}}, "ground_state": {"method": "r²SCAN", "program": "our DFT code", "energy_above_hull_meV_per_atom": 90, "magnetic_order": "none"}, "notes_on_the_results": {"notes": ["The remaining notes are on the crystal's structure and ground state.", "Another structure of this formula, one built by analogy with a form of WCoB, in space group Pnma, lies 9 meV per atom below the crystal."]}, "run_times": {"this_property": ["Our DFT code, r²SCAN single point with Bader charges (6 atoms, 1,296 k-points): 22 s on 4 vCPUs (AMD EPYC)."]}}